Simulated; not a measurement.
{"title": "Fe dissolved in RhSi", "series": ["Fe in silicides, between the sites", "Fe in silicides, on a metal's site", "Fe in silicides, on a non-metal's site", "Guests in RhSi, between the sites", "Guests in RhSi, on the Rh site", "Guests in RhSi, on the Si site"], "method": "Plane-wave PAW DFT in our DFT code, in a neutral periodic cell of the ideal crystal, of fixed size, at 0 K, with no zero-point energy or spin–orbit coupling. The learned potential PET-OMat-S 1.0 proposed starting structures, and gives none of the values. r²SCAN relaxed them with quicker settings: a 2×2×2 k-mesh, a smearing of 0.2 eV, coarser grids, larger cores for a host's late metals, and plane waves that fade out around 390 eV. r²SCAN's energies are single points at those structures, on a 6×6×5 mesh (interpolated from a coarser one) with that cutoff at 510 eV and a search for lower electronic and magnetic states, and are extrapolated from a smearing of 0.1 eV to none. PBEsol, RPBE and optB86b-vdW gave single points on the coarse mesh, with spin only where r²SCAN has moments and with those structures stretched to each one's own lattice, and take r²SCAN's correction for the mesh.", "definitions": "A solution energy is that of putting one guest atom in the crystal, and is positive where that costs energy. The guest comes from body-centred cubic Fe, whose atoms' moments, in μB, are 2.6 in r²SCAN, 2.1 in PBEsol, 2.2 in RPBE and 2.1 in optB86b-vdW. A removed host atom goes to a reservoir at either of two limits. Each is where the host meets that pure element (face-centred cubic Rh; diamond-cubic Si) or, if that comes first, where the other element's vacancies cost nothing. Each method has its own limits, which are named as in r²SCAN. These are outer bounds, which ignore antisites, the host's other compounds and any that the guest would form. A relaxation volume is by how much the defect would swell the crystal at a fixed shape (which the bulk modulus also assumes), from the cell's pressure. The strain energy is roughly what that swelling would take off the solution energy, and hasn't been taken off. A route's highest saddle includes the making of any vacancy, and so is its activation energy in equilibrium, along its easiest direction. Routes and sites that aren't listed aren't compared, and may be lower.", "known_errors": "These solution energies haven't been checked against measurements. Interstitials' barriers in compounds haven't been checked against measurements. In compounds, activation energies were on average 51% off the measured ones, and 9 of 10 were too high. That misses our mark for the values. In tests, a final mesh 1.6 times as dense moved 9 solution energies by 0.03 eV on average (0.9% of their size, and 0.06 eV at most). Cells of twice the size moved 15 solution energies by 0.05 eV on average (1.4% of their size, and 0.19 eV at most). VASP in our DFT code's place moved 9 solution energies by 0.01 eV on average (0.3% of their size, and 0.03 eV at most).", "doubts": ["Some of these results are doubtful; see the notes after them."], "host": {"name": "RhSi", "structure": "MnP type", "space_group": "Pnma (62)", "r²SCAN lattice constants, Å": [5.545, 3.092, 6.376], "r²SCAN bulk modulus, GPa": 218, "supercell": "96 sites, at least 11.26 Å from their images", "formation energy, eV per atom": {"r²SCAN": -0.85, "PBEsol": -0.89, "RPBE": -0.79, "optB86b-vdW": -0.78}, "r²SCAN mean Bader charges, e": {"Rh": -0.81, "Si": 0.81}, "r²SCAN chemical potentials, in eV from the pure elements'": {"Rh-rich": {"Rh": 0.0, "Si": -1.69}, "Si-rich": {"Rh": -1.69, "Si": 0.0}}}, "sites": {"on the Rh site": {"solution energy, eV": {"against pure Rh": {"r²SCAN": 1.42, "PBEsol": 1.17, "RPBE": 1.21, "optB86b-vdW": 1.17}, "Rh-rich": {"r²SCAN": 1.42, "PBEsol": 1.17, "RPBE": 1.21, "optB86b-vdW": 1.17}, "Si-rich": {"r²SCAN": -0.27, "PBEsol": -0.6, "RPBE": -0.37, "optB86b-vdW": -0.4}}, "agreement": "r²SCAN, PBEsol, RPBE and optB86b-vdW put its value against pure Rh from 1.17 to 1.42 eV, a spread of 18% of r²SCAN's value.", "in r²SCAN": {"guest's nearest atoms' distances, Å": {"Si": [2.39, 2.39, 2.43, 2.45, 2.52, 2.52], "Rh": [2.76, 2.82, 2.98, 2.98, 3.09, 3.09]}, "guest's Bader charge, e": 0.19, "guest's Bader volume, Å³": 11.6, "guest's moment, μB": 2.18, "relaxation volume, Å³": -1.5, "guest's moment in the other methods, μB": {"PBEsol": 1.05, "RPBE": 1.59, "optB86b-vdW": 1.25}, "those distances in the perfect crystal, Å": {"Si": [2.41, 2.41, 2.42, 2.47, 2.51, 2.51], "Rh": [2.84, 2.84, 3.01, 3.01, 3.09, 3.09]}, "guest's distance from the site, Å": 0.02, "largest move of a host atom, Å": 0.06, "strain energy of the fixed cell, eV": 0.0, "atoms around the guest (x y z from it, Å)": "Si -1.04 1.52 1.52; Si -1.04 -1.52 1.52; Si -1.78 0.00 -1.66; Si 0.97 0.00 2.25; Si 1.73 -1.57 -0.94; Si 1.73 1.57 -0.94; Rh 2.70 0.00 0.57; Rh -2.76 0.00 0.59; Rh -0.04 1.53 -2.56; Rh -0.04 -1.53 -2.56; Rh -0.02 3.09 0.00; Rh -0.02 -3.09 0.00"}}, "on the Si site": {"solution energy, eV": {"against pure Si": {"r²SCAN": 2.57, "PBEsol": 3.05, "RPBE": 2.57, "optB86b-vdW": 2.75}, "Rh-rich": {"r²SCAN": 0.87, "PBEsol": 1.28, "RPBE": 0.99, "optB86b-vdW": 1.19}, "Si-rich": {"r²SCAN": 2.57, "PBEsol": 3.05, "RPBE": 2.57, "optB86b-vdW": 2.75}}, "agreement": "r²SCAN, PBEsol, RPBE and optB86b-vdW put its value against pure Si from 2.57 to 3.05 eV, a spread of 19% of r²SCAN's value.", "in r²SCAN": {"guest's nearest atoms' distances, Å": {"Rh": [2.48, 2.48, 2.49, 2.54, 2.57, 2.57], "Si": [2.65, 2.65, 3.06, 3.06]}, "guest's Bader charge, e": 0.72, "guest's Bader volume, Å³": 10.7, "guest's moment, μB": 3.46, "relaxation volume, Å³": 2.3, "those distances in the perfect crystal, Å": {"Rh": [2.41, 2.41, 2.42, 2.47, 2.51, 2.51], "Si": [2.66, 2.66, 3.09, 3.09]}, "guest's distance from the site, Å": 0.01, "largest move of a host atom, Å": 0.09, "strain energy of the fixed cell, eV": 0.0, "atoms around the guest (x y z from it, Å)": "Rh 1.80 0.00 -1.71; Rh -1.08 1.59 1.58; Rh -1.08 -1.59 1.58; Rh -1.03 0.00 -2.32; Rh 1.74 1.63 0.94; Rh 1.74 -1.63 0.94; Si -2.06 1.51 -0.71; Si -2.06 -1.51 -0.71; Si -0.01 3.06 -0.01; Si -0.01 -3.06 -0.01"}}, "added, as an interstitial": {"solution energy, eV": {"r²SCAN": 2.27, "PBEsol": 2.18, "RPBE": 2.0, "optB86b-vdW": 1.98}, "agreement": "r²SCAN, PBEsol, RPBE and optB86b-vdW put it from 1.98 to 2.27 eV, a spread of 13% of r²SCAN's value.", "in r²SCAN": {"form": "The guest lies off the sites, 1.84 Å from the nearest.", "guest's nearest atoms' distances, Å": {"Si": [2.14, 2.14, 2.18, 2.35], "Rh": [2.45, 2.45, 2.56, 2.56, 2.62, 2.72]}, "guest's Bader charge, e": -0.45, "guest's Bader volume, Å³": 10.7, "guest's moment, μB": 2.0, "relaxation volume, Å³": 14.5, "atoms around the guest (x y z from it, Å)": "Si -0.04 1.80 -1.16; Si -0.04 -1.80 -1.16; Si 2.17 0.00 -0.18; Si -0.80 0.00 2.21; Rh 1.01 1.80 1.32; Rh 1.01 -1.80 1.32; Rh -1.78 1.72 0.68; Rh -1.78 -1.72 0.68; Rh -1.78 0.00 -1.92; Rh 0.99 0.00 -2.53; Si -3.49 0.00 -0.23", "strain energy of the fixed cell, eV": 0.11}}}, "compared": {"Rh-rich": {"lowest of these sites": {"r²SCAN": "Si site", "PBEsol": "Rh site", "RPBE": "Si site", "optB86b-vdW": "Rh site"}, "each route's highest saddle over the guest on its lowest site, eV": {"as an interstitial": {"r²SCAN": 2.73, "PBEsol": 2.6, "RPBE": 2.41, "optB86b-vdW": 2.42}, "by Rh vacancies": {"r²SCAN": 6.19, "PBEsol": 5.55, "RPBE": 5.26, "optB86b-vdW": 5.19}}, "lowest of these routes": {"r²SCAN": "as an interstitial", "PBEsol": "as an interstitial", "RPBE": "as an interstitial", "optB86b-vdW": "as an interstitial"}}, "Si-rich": {"lowest of these sites": {"r²SCAN": "Rh site", "PBEsol": "Rh site", "RPBE": "Rh site", "optB86b-vdW": "Rh site"}, "each route's highest saddle over the guest on its lowest site, eV": {"as an interstitial": {"r²SCAN": 3.88, "PBEsol": 4.37, "RPBE": 3.77, "optB86b-vdW": 3.99}, "by Rh vacancies": {"r²SCAN": 3.96, "PBEsol": 3.78, "RPBE": 3.45, "optB86b-vdW": 3.62}}, "lowest of these routes": {"r²SCAN": "as an interstitial", "PBEsol": "by Rh vacancies", "RPBE": "by Rh vacancies", "optB86b-vdW": "by Rh vacancies"}}}, "notes_on_the_results": {"doubts": ["The route by Rh vacancies has doubts, which its own record lists."]}, "run_times": ["r²SCAN relaxation of the perfect supercell, in our DFT code (96 atoms): 36 s on 16 vCPUs (AMD EPYC).", "r²SCAN single points at the full cutoff, on the fine mesh with a search for lower electronic states, and on the coarse mesh, in our DFT code, 8 runs (96 to 97 atoms): 27 to 72 s each on one H100.", "single points in PBEsol, RPBE, optB86b-vdW, in our DFT code, 4 runs (96 to 97 atoms): 10 to 81 s each on one H100.", "relaxations of a reference crystal or molecule in each functional, in our DFT code, 8 runs (1 to 8 atoms): 6 to 96 s each on 8 vCPUs (AMD EPYC, AMD EPYC 9755).", "a search for single sites' forms with the learned potential PET-OMat-S 1.0, which only proposes structures, 2 runs (96 atoms): 53 to 73 s each on 4 vCPUs (Intel Xeon).", "r²SCAN relaxations of one site, in our DFT code, 2 runs (96 atoms): 146 to 227 s each on 8 vCPUs (AMD EPYC 9755, Intel Xeon 6975P-C).", "a search for forms and paths with the learned potential PET-OMat-S 1.0, which only proposes structures (97 atoms): 838 s on 8 vCPUs (AMD EPYC).", "a stretch of the search for the lowest path, which is many r²SCAN relaxations and elastic bands, in our DFT code (97 atoms): 356 s on one H100."]}